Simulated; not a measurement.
{"series": "Capture at the (-2/-3) level of F_i in wurtzite GaN, alone and with a neighbouring defect", "what_changes": "the neighbour", "about": "These values are gathered from the members' own records, and the series may have further members that aren't given here. A pair of members is compared in the methods that have both. The methods disagree on it if two put it in opposite orders, each by more than any stated margin, and it's otherwise too close to tell if one is within that margin. Signs are counted likewise. A percentage is null where the mean size is within the margin. Agreement between methods doesn't show that they're right.", "quantities": [{"quantity": "the level above the valence band, in eV", "methods_and_checks": ["DFT, in supercells of 120 to 224 sites, with the screened hybrid HSE06, r²SCAN with 1/ε∞ of exact exchange (DD-r²SCAN), the middle-range hybrid HISS and plain r²SCAN. Each has its own band edges and its own curves, along the line between the two charges' minima. A small v is a vacancy. HSE06's levels passed their lab check, missing 55 measured ones, mostly in Si, Ge and GaN, by 0.13 eV on average (10% of the gap), while HISS's and r²SCAN's failed it. HSE06's differences within a host missed by 0.14 eV, nearly their own mean size, its only three in oxides were about 0.4 eV too shallow, and no gate oxide or silicon nitride was checked."], "members": [{"member": "v_Ga–F_i", "note": "-3 is never the stable charge. Its own record has further notes.", "HSE06": 2.98, "DD-r²SCAN": 2.91, "HISS": 3.28, "r²SCAN": 2.17}, {"member": "Li_Ga–F_i", "note": "Its own record has further notes.", "HSE06": 2.37, "DD-r²SCAN": 2.63, "HISS": 2.8, "r²SCAN": 1.84}], "agreement": {"margin": 0.03, "all methods": {"on_each_member's_sign": {"agree": 2, "disagree": 0}, "on_each_pair's_order": {"agree": 1, "disagree": 0}}, "DD-r²SCAN against HSE06": {"on_each_member's_sign": {"agree": 2, "disagree": 0}, "on_each_pair's_order": {"agree": 1, "disagree": 0}, "mean_difference": 0.095, "mean_absolute_difference_as_percent_of_the_mean_size": 6.2, "mean_absolute_difference_in_changes_between_members_as_percent_of_their_mean_size": 54.1}, "HISS against HSE06": {"on_each_member's_sign": {"agree": 2, "disagree": 0}, "on_each_pair's_order": {"agree": 1, "disagree": 0}, "mean_difference": 0.365, "mean_absolute_difference_as_percent_of_the_mean_size": 13.6, "mean_absolute_difference_in_changes_between_members_as_percent_of_their_mean_size": 21.3}, "r²SCAN against HSE06": {"on_each_member's_sign": {"agree": 2, "disagree": 0}, "on_each_pair's_order": {"agree": 1, "disagree": 0}, "mean_difference": -0.67, "mean_absolute_difference_as_percent_of_the_mean_size": 25.0, "mean_absolute_difference_in_changes_between_members_as_percent_of_their_mean_size": 45.9}}}, {"quantity": "the mean of the two charges' relaxation energies, in eV", "methods_and_checks": ["DFT, in supercells of 120 to 224 sites, with the screened hybrid HSE06, r²SCAN with 1/ε∞ of exact exchange (DD-r²SCAN), the middle-range hybrid HISS and plain r²SCAN. Each has its own band edges and its own curves, along the line between the two charges' minima. A small v is a vacancy. These missed their lab check: 20 in HSE06, mostly in GaN, were too large by 0.17 eV on average (53% of their mean), as an offset and not a factor, though changes within a host were good to 28%."], "members": [{"member": "v_Ga–F_i", "note": "-3 is never the stable charge. Its own record has further notes. HSE06's, DD-r²SCAN's, HISS's and r²SCAN's rest on an extended curve.", "HSE06": 3.18, "DD-r²SCAN": 3.33, "HISS": 3.89}, {"member": "Li_Ga–F_i", "note": "Its own record has further notes.", "DD-r²SCAN": 1.04, "r²SCAN": 0.86}]}, {"quantity": "the classical barrier to capturing an electron, in eV, where the level is in the gap and the curves give one under 2.5", "methods_and_checks": ["DFT, in supercells of 120 to 224 sites, with the screened hybrid HSE06, r²SCAN with 1/ε∞ of exact exchange (DD-r²SCAN), the middle-range hybrid HISS and plain r²SCAN. Each has its own band edges and its own curves, along the line between the two charges' minima. A small v is a vacancy. These missed their lab check: half of 16 in HSE06 were 0.12 to 2.3 eV where the measured activation energy is under 0.09, so a high one doesn't show that the real capture is slow."], "members": [{"member": "v_Ga–F_i", "note": "-3 is never the stable charge. Its own record has further notes."}, {"member": "Li_Ga–F_i", "note": "Its own record has further notes.", "HSE06": 0.01, "DD-r²SCAN": 0.0, "HISS": 0.01, "r²SCAN": 0.06}]}, {"quantity": "the classical barrier to capturing a hole, in eV, where the level is in the gap and the curves give one under 2.5", "methods_and_checks": ["DFT, in supercells of 120 to 224 sites, with the screened hybrid HSE06, r²SCAN with 1/ε∞ of exact exchange (DD-r²SCAN), the middle-range hybrid HISS and plain r²SCAN. Each has its own band edges and its own curves, along the line between the two charges' minima. A small v is a vacancy. These missed their lab check: half of 16 in HSE06 were 0.12 to 2.3 eV where the measured activation energy is under 0.09, so a high one doesn't show that the real capture is slow."], "members": [{"member": "v_Ga–F_i", "note": "-3 is never the stable charge. Its own record has further notes. HSE06's is not found, as the level stops moving.", "HISS": 0.04}, {"member": "Li_Ga–F_i", "note": "Its own record has further notes. HSE06's, DD-r²SCAN's, HISS's and r²SCAN's rest on an extended curve."}]}]}